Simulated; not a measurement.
{"subject": "Diffusion of one Sb adatom on Cu(111)", "series": ["Adatoms on Cu(111), in which the adatom changes", "Sb adatoms on metals' close-packed faces, in which the substrate's metal changes"], "substrate": "The cell has Cu₆₄ and one adatom, in 10.07 × 10.07 Å at 60°, and is 21.7 Å high. It was cut from the fcc crystal (a = 3.561 Å in r²SCAN+rVV10), with close-packed rows along x, and its lowest 32 atoms are held. The clean slab was relaxed in each semilocal method, also from one random shake, which found nothing lower by over 0.02 eV. No other reconstruction was tried, whatever the real face does.", "method": {"r²SCAN+rVV10": "Plane-wave PAW in the DFT code, with a cutoff of 450 eV (the middle of a smooth one), 3 × 3 k-points centred on Γ, Gaussian smearing of 0.15 eV extrapolated to zero, and a dipole correction. Sites and saddles were run without spin, unless a test of each found a lower magnetic state. Each site and saddle is converged to 0.03 eV/Å on DFT's own forces, and each saddle's DFT curvature along its path is negative or nearly zero, unless a doubt says otherwise. Forces had an SCF tolerance of 1e-6 eV an atom, which is looser than the default. Each energy had the default, and the program's search for lower electronic states.", "PBEsol": "Converged in the same way at its own lattice constant (+0.1%), with a cutoff of 420 eV. Its points began at r²SCAN+rVV10's, and it had no search of its own for other sites or paths.", "RPBE": "Converged in the same way at its own lattice constant (+3.2%), with a cutoff of 420 eV. Its points began at r²SCAN+rVV10's, and it had no search of its own for other sites or paths.", "search": "The learned potential PET-MAD-S v1.6.0, corrected to this case's 9 r²SCAN+rVV10 points, proposed the structures. From 6 unlike places it found 2 sites and traced 1 path between sites, and 4 exchanges with one surface atom, of which DFT followed the lowest if it came within about 0.6 eV of the hops. Every energy here is DFT's, but which sites a saddle joins, and the stability of each point in other directions, rest on that corrected potential. An exchange that DFT didn't follow can still end far below the adatom's lowest site.", "left_out": "The energies have no zero-point or thermal part, and no spin–orbit coupling. The cell is neutral, and the surface has no defects but those named."}, "known_errors": ["Against 87 measured barriers on flat faces, mostly of metals, r²SCAN+rVV10's median error is 26% (0.08 eV), more often too high than too low, which misses our mark of 20%. Between cases that share an adatom or a substrate and differ by over 0.1 eV, it has the right order in 169 of 186 pairs, with a mean error of 47% of the mean difference. The measurements have errors too, and those of different laboratories sometimes differ severalfold. On the 67 that all three have, the median errors are 25% in r²SCAN+rVV10, 26% in PBEsol and 19% in RPBE.", "Against 26 measured adsorption energies of metal atoms, nearly all on metals, r²SCAN+rVV10's median error is 26% (0.53 eV; always guessing the measured median gives 15%), and it binds too strongly in 21. That misses our mark of 10%.", "A harder search from other starts, begun on another potential, was made for 24 random cases of this sort. It changed none of 31 barriers by over 0.03 eV, and 2 more had a value in only one of the searches. Rearranged structures are only met by chance, and it met one over 0.1 eV below the usual search's lowest in 1 of those cases. In one its lowest site was 1.6 eV (20%) higher.", "In 15 random cases on flat metals, two more layers with a finer k-mesh and more vacuum changed barriers by a mean of 0.01 eV (2% of their mean size) and at most 0.03 eV, and adsorption energies by a mean of 0.04 eV (1% or less of their mean size) and at most 0.14 eV. In 1 case the larger cell gave no barrier. In one more the two cells' lowest sites were unlike structures, 2.8 eV apart.", "In 11 random cases on flat metals, a wider cell changed barriers by a mean of 0.01 eV (3% of their mean size) and at most 0.07 eV, and adsorption energies by a mean of 0.04 eV (1% of their mean size) and at most 0.11 eV. In one more the two cells' lowest sites were unlike structures, 1.1 eV apart."], "meanings": "An adsorption energy is from the clean slab and the free atom, and is negative where the atom binds. A barrier for hopping is the highest saddle on the lowest route that was found from the adatom's lowest site to a copy of it, less that site's energy. A structure counts as rearranged, and not as a site, if an atom of the slab has left its place, or if the adatom lies over 2 Å below where it would touch the slab from above (by covalent radii).", "energies_eV": {"barrier for hopping, in the easiest direction": {"r²SCAN+rVV10": 0.035, "PBEsol": 0.037, "RPBE": 0.04}, "adsorption energy": {"r²SCAN+rVV10": -3.307, "PBEsol": -3.503, "RPBE": -2.595}}, "agreement_between_methods": ["The barrier for hopping spans 0.005 eV among these 3 methods, or 13% of their mean size.", "The adsorption energy spans 0.908 eV among these 3 methods, or 29% of their mean size.", "They agree on the sign of each energy that more than one of them gives."], "rates_per_second": {"about": "At 25, 100, 250 and 400 °C, for crossing one copy of that saddle from the site that its barrier counts from, by transition-state theory with no tunnelling or recrossing. Every method takes r²SCAN+rVV10's prefactors, which treat the adatom alone, on a held slab, as a quantum harmonic oscillator. The prefactors haven't been checked against measurements, and an error of 0.1 eV in a barrier changes a rate 49-fold at 25 °C and 5.6-fold at 400 °C.", "hopping, in the easiest direction": {"prefactor": "1.5e12, 1.5e12, 1.5e12, 1.5e12 (from vibrations of 2.0, 2.0 and 4.8 THz at the site, and 2.6 and 4.8 THz across the saddle)", "note": "The barrier is under 3 kT from 25 °C in r²SCAN+rVV10, PBEsol and RPBE. The motion is then no longer by separate hops, and the rate is only a scale.", "r²SCAN+rVV10": "3.9e11, 5.2e11, 7.1e11, 8.4e11", "PBEsol": "3.6e11, 4.9e11, 6.8e11, 8.1e11", "RPBE": "3.2e11, 4.4e11, 6.3e11, 7.7e11", "fastest_over_slowest": "1.2, 1.2, 1.1, 1.1"}}, "routes_in_r²SCAN+rVV10": {"barrier for hopping, in the easiest direction": "Routes of this height span the whole plane. On the corrected potential one of them has 2 moves, of 1.5 and 1.5 Å, and advances by (2.5, 0.0) Å."}, "sites_and_saddles_in_r²SCAN+rVV10": {"lowest site": {"place": "an fcc hollow (above no atom of the second layer)", "nearest_neighbours_A": "3 Cu at 2.51", "height_over_the_clean_slab's_outermost_atom_A": 2.0, "most_displaced_atom_of_the_slab": "Cu, by 0.08 Å", "adatom's_Bader_charge_e": 0.07, "adatom's_Hirshfeld_moment_muB": 0.0, "change_in_the_work_function_eV": -0.06, "atoms_around_the_adatom_A": "Sb 0.00 0.00 0.00; Cu 0.00 1.53 -2.00; Cu 1.32 -0.77 -1.99; Cu -1.32 -0.77 -2.00; Cu -2.51 1.45 -1.96; Cu 2.51 1.45 -1.96; Cu 0.00 -2.90 -1.96"}, "saddle of the hop": {"energy_over_the_lowest_site_eV": 0.035, "place": "0.2 Å from a bridge", "nearest_neighbours_A": "2 Cu at 2.47, 1 Cu at 2.69", "height_over_the_clean_slab's_outermost_atom_A": 1.99, "most_displaced_atom_of_the_slab": "Cu, by 0.13 Å", "adatom's_Bader_charge_e": 0.06, "adatom's_Hirshfeld_moment_muB": 0.0, "change_in_the_work_function_eV": -0.05, "adatom's_rough_share_of_the_motion_along_the_path": 0.89, "atoms_around_the_adatom_A": "Sb 0.00 0.00 0.00; Cu 0.90 1.07 -2.04; Cu -0.48 -1.31 -2.04; Cu -1.66 0.96 -1.89; Cu 2.03 -1.17 -1.89; Cu -0.43 3.17 -1.98; Cu -2.96 -1.22 -1.98; Cu 3.37 0.98 -1.99; Cu 0.83 -3.41 -1.99; Cu -0.43 0.25 -4.02"}, "other site 1": {"energy_over_the_lowest_site_eV": 0.025, "place": "an hcp hollow (above an atom of the second layer)", "nearest_neighbours_A": "1 Cu at 2.51, 2 Cu at 2.52", "height_over_the_clean_slab's_outermost_atom_A": 2.01, "most_displaced_atom_of_the_slab": "Cu, by 0.07 Å", "adatom's_Bader_charge_e": 0.07, "adatom's_Hirshfeld_moment_muB": 0.0, "change_in_the_work_function_eV": -0.04, "atoms_around_the_adatom_A": "Sb 0.00 0.00 0.00; Cu 0.00 -1.52 -2.00; Cu 1.32 0.76 -2.00; Cu -1.32 0.76 -2.00; Cu -2.51 -1.45 -1.98; Cu 2.51 -1.45 -1.98; Cu 0.00 2.90 -1.98; Cu 0.00 0.00 -4.04"}}, "clean_surface": {"work_function_eV": {"r²SCAN+rVV10": 4.93, "PBEsol": 4.93, "RPBE": 4.6}, "top_layer's_d_band_centre_from_the_Fermi_level_eV": {"r²SCAN+rVV10": {"Cu": -2.63}}}, "free_atom": {"moment_muB": {"r²SCAN+rVV10": 3.0, "PBEsol": 3.0, "RPBE": 3.0}}, "run_times": ["r²SCAN+rVV10 relaxation of a bulk metal in the DFT code (1 atoms): 8 s on 8 vCPUs (AMD EPYC).", "r²SCAN+rVV10 relaxation of a clean slab (64 atoms): 268 s on 16 vCPUs (AMD EPYC).", "search for sites and paths on the learned potential PET-MAD-S v1.6.0 (65 atoms): 205 s on 8 vCPUs (AMD EPYC).", "r²SCAN+rVV10 single points that steer the search in the DFT code, 2 runs (65 atoms): 48 to 316 s each on 16 vCPUs (AMD EPYC 9755).", "search for sites and paths on the learned potential PET-MAD-S v1.6.0, corrected to the DFT points so far, 2 runs (65 atoms): 120 to 260 s each on 8 vCPUs (AMD EPYC).", "r²SCAN+rVV10 points that settle a minimum, and its search for lower states, in the DFT code, 2 runs (65 atoms): 637 to 693 s each on 16 vCPUs (AMD EPYC).", "r²SCAN+rVV10 points that settle a saddle, and its search for lower states, in the DFT code (65 atoms): 777 s on 16 vCPUs (Intel Xeon).", "r²SCAN+rVV10 single point of a clean slab, with the search for lower states, in the DFT code (64 atoms): 239 s on 16 vCPUs (AMD EPYC).", "r²SCAN+rVV10 states of a free atom in the DFT code (1 atoms): 40 s on 8 vCPUs (AMD EPYC).", "r²SCAN+rVV10 single points for the adatom's vibrations in the DFT code, 2 runs (65 atoms): 227 to 245 s each on 16 vCPUs (AMD EPYC, AMD EPYC 9755).", "PBEsol relaxation of a bulk metal in the DFT code (1 atoms): 7 s on 8 vCPUs (AMD EPYC).", "PBEsol relaxation of a clean slab, 2 runs (64 atoms): 11 to 136 s each on 16 vCPUs (AMD EPYC).", "PBEsol single point of a clean slab, with the search for lower states, in the DFT code (64 atoms): 141 s on 16 vCPUs (AMD EPYC).", "PBEsol states of a free atom in the DFT code (1 atoms): 12 s on 8 vCPUs (AMD EPYC).", "PBEsol points that settle a minimum, and its search for lower states, in the DFT code, 2 runs (65 atoms): 191 to 235 s each on 16 vCPUs (AMD EPYC).", "PBEsol points that settle a saddle, and its search for lower states, in the DFT code (65 atoms): 303 s on 16 vCPUs (Intel Xeon 6975P-C).", "RPBE relaxation of a bulk metal in the DFT code (1 atoms): 6 s on 8 vCPUs (AMD EPYC).", "RPBE relaxation of a clean slab, 2 runs (64 atoms): 14 to 157 s each on 16 vCPUs (AMD EPYC).", "RPBE single point of a clean slab, with the search for lower states, in the DFT code (64 atoms): 157 s on 16 vCPUs (AMD EPYC).", "RPBE states of a free atom in the DFT code (1 atoms): 14 s on 8 vCPUs (AMD EPYC).", "RPBE points that settle a minimum, and its search for lower states, in the DFT code, 2 runs (65 atoms): 218 to 315 s each on 16 vCPUs (AMD EPYC, Intel Xeon).", "RPBE points that settle a saddle, and its search for lower states, in the DFT code (65 atoms): 294 s on 16 vCPUs (Intel Xeon)."]}